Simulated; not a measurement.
{"formula": "Pd2SnTe", "space_group": "P-6m2", "property": "Bader charges", "method": {"name": "r²SCAN, with Bader's analysis of the density", "program": "our DFT code", "known_error": "In our tests on over 100 crystals, our DFT code's and VASP's mean charges of an element differed by 0.01 e in the median, and by about 0.3 e at most, in perchlorates, where our DFT code's match a calculation with all the electrons."}, "notes": ["A Bader charge is not an oxidation state: in a salt it's usually smaller, and in an alloy it also counts how the atoms share the space.", "Our own script averages the atoms' charges, and gives any maximum of the density on a bond between two like atoms of a non-metal or metalloid to those atoms.", "Electrons between the atoms, as in an electride, count as an atom's unless the density has a maximum there.", "The values leave out spin–orbit coupling."], "values": {"mean_charges_e": {"Pd": -0.36, "Sn": 0.75, "Te": -0.03}, "mean_basin_volumes_Å3": {"Pd": 18.8, "Sn": 20.4, "Te": 25.8}}, "structure": {"cell": {"a": 4.108, "c": 5.726}, "sites": [["Pd", "2g", 0, 0, 0.2429], ["Sn", "1c", "1/3", "2/3", 0], ["Te", "1f", "2/3", "1/3", 0.5]], "relaxed_in": "r²SCAN", "starting_structure": "a calculated one, made by putting other elements into a structure from the Materials Project or the Crystallography Open Database and relaxing it with the learned potential PET-OMat"}, "ground_state": {"method": "r²SCAN", "program": "our DFT code", "energy_above_hull_meV_per_atom": 6, "magnetic_order": "none"}, "run_times": {"this_property": ["Our DFT code, r²SCAN single point with Bader charges (4 atoms, 3,072 k-points): 29 s on 4 vCPUs (AMD EPYC)."]}}